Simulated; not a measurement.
{"formula": "Sc2Fe3Al", "space_group": "R-3m", "property": "Bader charges", "method": {"name": "r²SCAN, with Bader's analysis of the density", "program": "our DFT code", "known_error": "In our tests on over 100 crystals, our DFT code's and VASP's mean charges of an element differed by 0.01 e in the median, and by about 0.3 e at most, in perchlorates, where our DFT code's match a calculation with all the electrons."}, "notes": ["A Bader charge is not an oxidation state: in a salt it's usually smaller, and in an alloy it also counts how the atoms share the space.", "Our own script averages the atoms' charges, and gives any maximum of the density on a bond between two like atoms of a non-metal or metalloid to those atoms.", "Electrons between the atoms, as in an electride, count as an atom's unless the density has a maximum there.", "The remaining notes are on the crystal's structure and ground state.", "r²SCAN puts the magnetic metals Cr, Fe and Co too low in energy beside many of their compounds, so one that has been made can seem unstable, most of all where that element is among its competing phases.", "r²SCAN can give a metal moments that are too large, or that the real one lacks, and can choose the wrong order."], "structure": {"cell": {"a": 5.064, "c": 12.423}, "sites": [["Sc", "6c", 0, 0, 0.3783], ["Fe", "9d", 0.5, 0, 0.5], ["Al", "3a", 0, 0, 0]], "relaxed_in": "r²SCAN", "starting_structure": "a guess, made by putting other elements into a known structure and scaling its cell"}, "values": {"mean_charges_e": {"Sc": 1.43, "Fe": -1.1, "Al": 0.44}, "mean_basin_volumes_Å3": {"Sc": 11.5, "Fe": 18.6, "Al": 13.1}}, "ground_state": {"method": "r²SCAN", "program": "our DFT code", "energy_above_hull_meV_per_atom": 14, "magnetic_order": "antiferromagnetic"}, "run_times": {"this_property": ["Our DFT code, r²SCAN single point with Bader charges (12 atoms, 500 k-points, spin-polarised): 11 s on 16 vCPUs (AMD EPYC)."]}}